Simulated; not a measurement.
{"material": "amorphous Sn₀.₇La₀.₃O₁.₈₅ on GaN", "family": "amorphous insulators on GaN and silicon carbide", "design": {"channel": "GaN", "host": "Sn", "guest": "La", "share": 0.3, "nitrogen": 0}, "what": "one periodic stack of amorphous Sn₀.₇La₀.₃O₁.₈₅ and GaN(0001), with two interfaces", "formula": "Ga120La12Sn28H18N120O83", "method": "Quenched from the melt with the learned potential PET-MAD, and partly relaxed in r²SCAN with the channel's inner planes held. The barriers use this stack's line-up, HSE06 edges for the channel, and dielectric-dependent PBE0 edges for the vibrating glass. The channel is two mirrored halves, whose backs are capped with hydrogen and face each other across a gap.", "check_against_measurements": {"summary": "Barriers for holes were compared with 18 photoemission values from three groups, mostly of simple oxides on GaN. A change of insulator within one group's values was 0.63 eV off, against 1.03 eV for predicting no change, but among the metal oxides alone it was hardly better than predicting no change. Barriers for electrons failed the same check (1.6 eV off, no better than no change), and oxynitrides, the interface's own dipole and the other properties are unchecked.", "properties": {"barrier for holes": {"bar": "missed, with an error in a change of 0.63 eV, where 0.5 was allowed and predicting no change gives 1.03", "least_change_taken_as_resolved": "0.65 eV"}}, "failed": {"barrier for electrons": "an error in a change of 1.63 eV, against a bar of 0.50 and 1.60 for predicting no change"}}, "known_limit": "Against 12 measured cases on GaN and SiC, ten of this method's conduction edges were within about 0.8 eV, as often high as low. MgO's was about 3 eV too low, and that of an oxide of Al and Ti 1.5 eV too high. So a change in the barrier for electrons between insulators was no better than predicting none.", "caveats": ["By our own rule, a cell is partly crystallised if its cations' strongest Bragg peak is over half a perfect crystal's. Glassy ones have 0.15 to 0.4 of it, and some lie between.", "The hybrid's gaps of these glasses can miss those of real films by about 2 eV either way. Silica's is 9.9 eV against a measured 8.9 (Afanas'ev and Stesmans, 2000), and MgO's barriers on GaN are 2.3 eV for holes and 0.1 for electrons, against a measured 1.2 and 2.8 (Supardan and colleagues, 2019)."], "quench_ps": 13.8, "partly_crystallised": false, "strongest_bragg_peak_of_the_cations": 0.246, "barriers_ev": {"electrons": -0.282, "holes": 0.974}, "r2scan_gap_at_one_k_point_ev": 1.969, "largest_force_left_ev_angstrom": 0.074, "structure_from_learned_potential": {"lattice_angstrom": [[9.567, 5.524, 0.0], [-9.567, 5.524, 0.0], [0.0, 0.0, 47.039]], "sites_fractional": [["Ga", 0.0023, 0.5034, 0.5972], ["Ga", 0.1734, 0.8365, 0.5971], ["Ga", 0.0068, 0.0035, 0.5952], ["Ga", 0.17, 0.3351, 0.595], ["Ga", 0.3394, 0.6717, 0.595], ["Ga", 0.3359, 0.1678, 0.5958], ["Ga", 0.5008, 0.5031, 0.5943], ["Ga", 0.674, 0.8365, 0.5956], ["Ga", 0.5062, 0.0039, 0.5959], ["Ga", 0.6708, 0.3439, 0.5982], ["Ga", 0.8383, 0.6713, 0.5971], ["Ga", 0.8386, 0.167, 0.5975], ["N", 0.1706, 0.6691, 0.5829], ["N", 0.3388, 0.0023, 0.5826], ["N", 0.1715, 0.1693, 0.5817], ["N", 0.3353, 0.5038, 0.5817], ["N", 0.507, 0.838, 0.5825], ["N", 0.5021, 0.3353, 0.583], ["N", 0.6703, 0.6691, 0.5822], ["N", 0.839, 0.0023, 0.5821], ["N", 0.6725, 0.1751, 0.5845], ["N", 0.8364, 0.5044, 0.5829], ["N", 0.0063, 0.8354, 0.5833], ["N", 0.0023, 0.3359, 0.5834], ["Ga", 0.1667, 0.6668, 0.5415], ["Ga", 0.3337, 0.9999, 0.5413], ["Ga", 0.1672, 0.1668, 0.5408], ["Ga", 0.3334, 0.5004, 0.5407], ["Ga", 0.501, 0.834, 0.5411], ["Ga", 0.5006, 0.3331, 0.5414], ["Ga", 0.6677, 0.6673, 0.5411], ["Ga", 0.8341, 0.0006, 0.5411], ["Ga", 0.6679, 0.1684, 0.5422], ["Ga", 0.8335, 0.5003, 0.5417], ["Ga", 0.0007, 0.833, 0.5416], ["Ga", 0.9999, 0.3337, 0.5417], ["N", 0.0, 0.5, 0.5277], ["N", 0.1667, 0.8333, 0.5277], ["N", 0.0, 0.0, 0.5277], ["N", 0.1667, 0.3333, 0.5277], ["N", 0.3333, 0.6667, 0.5277], ["N", 0.3333, 0.1667, 0.5277], ["N", 0.5, 0.5, 0.5277], ["N", 0.6667, 0.8333, 0.5277], ["N", 0.5, 0.0, 0.5277], ["N", 0.6667, 0.3333, 0.5277], ["N", 0.8333, 0.6667, 0.5277], ["N", 0.8333, 0.1667, 0.5277], ["Ga", 0.0, 0.5, 0.486], ["Ga", 0.1667, 0.8333, 0.486], ["Ga", 0.0, 0.0, 0.486], ["Ga", 0.1667, 0.3333, 0.486], ["Ga", 0.3333, 0.6667, 0.486], ["Ga", 0.3333, 0.1667, 0.486], ["Ga", 0.5, 0.5, 0.486], ["Ga", 0.6667, 0.8333, 0.486], ["Ga", 0.5, 0.0, 0.486], ["Ga", 0.6667, 0.3333, 0.486], ["Ga", 0.8333, 0.6667, 0.486], ["Ga", 0.8333, 0.1667, 0.486], ["N", 0.1667, 0.6667, 0.4724], ["N", 0.3333, 1.0, 0.4724], ["N", 0.1667, 0.1667, 0.4724], ["N", 0.3333, 0.5, 0.4724], ["N", 0.5, 0.8333, 0.4724], ["N", 0.5, 0.3333, 0.4724], ["N", 0.6667, 0.6667, 0.4724], ["N", 0.8333, 1.0, 0.4724], ["N", 0.6667, 0.1667, 0.4724], ["N", 0.8333, 0.5, 0.4724], ["N", 0.0, 0.8333, 0.4724], ["N", 1.0, 0.3333, 0.4724], ["Ga", 0.1667, 0.6667, 0.4308], ["Ga", 0.3333, 1.0, 0.4308], ["Ga", 0.1667, 0.1667, 0.4308], ["Ga", 0.3333, 0.5, 0.4308], ["Ga", 0.5, 0.8333, 0.4308], ["Ga", 0.5, 0.3333, 0.4308], ["Ga", 0.6667, 0.6667, 0.4308], ["Ga", 0.8333, 1.0, 0.4308], ["Ga", 0.6667, 0.1667, 0.4308], ["Ga", 0.8333, 0.5, 0.4308], ["Ga", 0.0, 0.8333, 0.4308], ["Ga", 1.0, 0.3333, 0.4308], ["N", 0.0, 0.5, 0.4172], ["N", 0.1667, 0.8333, 0.4172], ["N", 0.0, 0.0, 0.4172], ["N", 0.1667, 0.3333, 0.4172], ["N", 0.3333, 0.6667, 0.4172], ["N", 0.3333, 0.1667, 0.4172], ["N", 0.5, 0.5, 0.4172], ["N", 0.6667, 0.8333, 0.4172], ["N", 0.5, 0.0, 0.4172], ["N", 0.6667, 0.3333, 0.4172], ["N", 0.8333, 0.6667, 0.4172], ["N", 0.8333, 0.1667, 0.4172], ["Ga", 0.0, 0.5, 0.3756], ["Ga", 0.1667, 0.8333, 0.3756], ["Ga", 0.0, 0.0, 0.3756], ["Ga", 0.1667, 0.3333, 0.3756], ["Ga", 0.3333, 0.6667, 0.3756], ["Ga", 0.3333, 0.1667, 0.3756], ["Ga", 0.5, 0.5, 0.3756], ["Ga", 0.6667, 0.8333, 0.3756], ["Ga", 0.5, 0.0, 0.3756], ["Ga", 0.6667, 0.3333, 0.3756], ["Ga", 0.8333, 0.6667, 0.3756], ["Ga", 0.8333, 0.1667, 0.3756], ["N", 0.1667, 0.6667, 0.362], ["N", 0.3333, 1.0, 0.362], ["N", 0.1667, 0.1667, 0.362], ["N", 0.3333, 0.5, 0.362], ["N", 0.5, 0.8333, 0.362], ["N", 0.5, 0.3333, 0.362], ["N", 0.6667, 0.6667, 0.362], ["N", 0.8333, 1.0, 0.362], ["N", 0.6667, 0.1667, 0.362], ["N", 0.8333, 0.5, 0.362], ["N", 0.0, 0.8333, 0.362], ["N", 1.0, 0.3333, 0.362], ["H", 0.3333, 1.0, 0.3403], ["H", 0.1667, 0.1667, 0.3403], ["H", 0.3333, 0.5, 0.3403], ["H", 0.5, 0.8333, 0.3403], ["H", 0.6667, 0.6667, 0.3403], ["H", 0.6667, 0.1667, 0.3403], ["H", 0.8333, 0.5, 0.3403], ["H", 0.0, 0.8333, 0.3403], ["H", 1.0, 0.3333, 0.3403], ["Ga", 0.9966, 0.4969, 0.0033], ["Ga", 0.1587, 0.8282, 0.9992], ["Ga", 0.9895, 0.99, 0.9986], ["Ga", 0.163, 0.3293, 0.0013], ["Ga", 0.3274, 0.6604, 0.9983], ["Ga", 0.3215, 0.1572, 0.9982], ["Ga", 0.4955, 0.4879, 0.9986], ["Ga", 0.6578, 0.8158, 0.0007], ["Ga", 0.495, 0.9954, 0.9986], ["Ga", 0.6671, 0.3281, 0.0009], ["Ga", 0.828, 0.6579, 0.001], ["Ga", 0.8348, 0.1643, 0.9988], ["N", 0.1649, 0.6651, 0.0139], ["N", 0.3275, 0.9938, 0.0128], ["N", 0.1563, 0.1587, 0.0132], ["N", 0.3331, 0.4969, 0.0129], ["N", 0.4941, 0.8267, 0.0123], ["N", 0.4942, 0.3213, 0.013], ["N", 0.6611, 0.6534, 0.0143], ["N", 0.824, 0.9894, 0.013], ["N", 0.6645, 0.1593, 0.0132], ["N", 0.83, 0.4955, 0.0149], ["N", 0.9927, 0.8266, 0.0136], ["N", 0.9981, 0.3307, 0.0147], ["Ga", 0.1677, 0.6676, 0.0552], ["Ga", 0.3331, 0.9997, 0.0544], ["Ga", 0.1655, 0.1651, 0.0548], ["Ga", 0.3342, 0.5004, 0.0546], ["Ga", 0.4992, 0.8328, 0.0544], ["Ga", 0.499, 0.3316, 0.0545], ["Ga", 0.6659, 0.6648, 0.0554], ["Ga", 0.8326, 0.9987, 0.0545], ["Ga", 0.6666, 0.1651, 0.0547], ["Ga", 0.8326, 0.4996, 0.056], ["Ga", 0.9995, 0.8329, 0.055], ["Ga", 0.9996, 0.3323, 0.0557], ["N", 0.0, 0.5, 0.0688], ["N", 0.1667, 0.8333, 0.0688], ["N", 0.0, 0.0, 0.0688], ["N", 0.1667, 0.3333, 0.0688], ["N", 0.3333, 0.6667, 0.0688], ["N", 0.3333, 0.1667, 0.0688], ["N", 0.5, 0.5, 0.0688], ["N", 0.6667, 0.8333, 0.0688], ["N", 0.5, 0.0, 0.0688], ["N", 0.6667, 0.3333, 0.0688], ["N", 0.8333, 0.6667, 0.0688], ["N", 0.8333, 0.1667, 0.0688], ["Ga", 0.0, 0.5, 0.1104], ["Ga", 0.1667, 0.8333, 0.1104], ["Ga", 0.0, 0.0, 0.1104], ["Ga", 0.1667, 0.3333, 0.1104], ["Ga", 0.3333, 0.6667, 0.1104], ["Ga", 0.3333, 0.1667, 0.1104], ["Ga", 0.5, 0.5, 0.1104], ["Ga", 0.6667, 0.8333, 0.1104], ["Ga", 0.5, 0.0, 0.1104], ["Ga", 0.6667, 0.3333, 0.1104], ["Ga", 0.8333, 0.6667, 0.1104], ["Ga", 0.8333, 0.1667, 0.1104], ["N", 0.1667, 0.6667, 0.124], ["N", 0.3333, 1.0, 0.124], ["N", 0.1667, 0.1667, 0.124], ["N", 0.3333, 0.5, 0.124], ["N", 0.5, 0.8333, 0.124], ["N", 0.5, 0.3333, 0.124], ["N", 0.6667, 0.6667, 0.124], ["N", 0.8333, 1.0, 0.124], ["N", 0.6667, 0.1667, 0.124], ["N", 0.8333, 0.5, 0.124], ["N", 0.0, 0.8333, 0.124], ["N", 1.0, 0.3333, 0.124], ["Ga", 0.1667, 0.6667, 0.1656], ["Ga", 0.3333, 1.0, 0.1656], ["Ga", 0.1667, 0.1667, 0.1656], ["Ga", 0.3333, 0.5, 0.1656], ["Ga", 0.5, 0.8333, 0.1656], ["Ga", 0.5, 0.3333, 0.1656], ["Ga", 0.6667, 0.6667, 0.1656], ["Ga", 0.8333, 1.0, 0.1656], ["Ga", 0.6667, 0.1667, 0.1656], ["Ga", 0.8333, 0.5, 0.1656], ["Ga", 0.0, 0.8333, 0.1656], ["Ga", 1.0, 0.3333, 0.1656], ["N", 0.0, 0.5, 0.1792], ["N", 0.1667, 0.8333, 0.1792], ["N", 0.0, 0.0, 0.1792], ["N", 0.1667, 0.3333, 0.1792], ["N", 0.3333, 0.6667, 0.1792], ["N", 0.3333, 0.1667, 0.1792], ["N", 0.5, 0.5, 0.1792], ["N", 0.6667, 0.8333, 0.1792], ["N", 0.5, 0.0, 0.1792], ["N", 0.6667, 0.3333, 0.1792], ["N", 0.8333, 0.6667, 0.1792], ["N", 0.8333, 0.1667, 0.1792], ["Ga", 0.0, 0.5, 0.2209], ["Ga", 0.1667, 0.8333, 0.2209], ["Ga", 0.0, 0.0, 0.2209], ["Ga", 0.1667, 0.3333, 0.2209], ["Ga", 0.3333, 0.6667, 0.2209], ["Ga", 0.3333, 0.1667, 0.2209], ["Ga", 0.5, 0.5, 0.2209], ["Ga", 0.6667, 0.8333, 0.2209], ["Ga", 0.5, 0.0, 0.2209], ["Ga", 0.6667, 0.3333, 0.2209], ["Ga", 0.8333, 0.6667, 0.2209], ["Ga", 0.8333, 0.1667, 0.2209], ["N", 0.1667, 0.6667, 0.2345], ["N", 0.3333, 1.0, 0.2345], ["N", 0.1667, 0.1667, 0.2345], ["N", 0.3333, 0.5, 0.2345], ["N", 0.5, 0.8333, 0.2345], ["N", 0.5, 0.3333, 0.2345], ["N", 0.6667, 0.6667, 0.2345], ["N", 0.8333, 1.0, 0.2345], ["N", 0.6667, 0.1667, 0.2345], ["N", 0.8333, 0.5, 0.2345], ["N", 0.0, 0.8333, 0.2345], ["N", 1.0, 0.3333, 0.2345], ["H", 0.3333, 1.0, 0.2561], ["H", 0.1667, 0.1667, 0.2561], ["H", 0.3333, 0.5, 0.2561], ["H", 0.5, 0.8333, 0.2561], ["H", 0.6667, 0.6667, 0.2561], ["H", 0.6667, 0.1667, 0.2561], ["H", 0.8333, 0.5, 0.2561], ["H", 0.0, 0.8333, 0.2561], ["H", 1.0, 0.3333, 0.2561], ["O", 0.9853, 0.6497, 0.9137], ["O", 0.8293, 0.6907, 0.6357], ["Sn", 0.779, 0.5743, 0.8172], ["O", 0.5165, 0.746, 0.8505], ["O", 0.9683, 0.9803, 0.7564], ["Sn", 0.0726, 0.8294, 0.818], ["Sn", 0.1501, 0.6574, 0.6594], ["O", 0.3807, 0.0223, 0.8964], ["O", 0.4082, 0.8869, 0.7466], ["O", 0.7609, 0.9221, 0.8052], ["Sn", 0.9762, 0.8114, 0.935], ["O", 0.3555, 0.6776, 0.6349], ["O", 0.4401, 0.2272, 0.852], ["O", 0.2738, 0.7283, 0.8767], ["Sn", 0.3347, 0.9654, 0.7746], ["Sn", 0.4756, 0.2384, 0.8086], ["La", 0.4651, 0.9495, 0.8579], ["Sn", 0.3385, 0.5023, 0.6593], ["O", 0.8672, 0.164, 0.9613], ["O", 0.9019, 0.894, 0.6961], ["O", 0.3227, 0.1448, 0.6349], ["O", 0.5083, 0.4616, 0.9603], ["O", 0.9223, 0.7296, 0.786], ["O", 0.294, 0.1473, 0.9598], ["O", 0.2876, 0.5596, 0.7808], ["O", 0.1809, 0.5076, 0.8313], ["La", 0.7551, 0.251, 0.669], ["O", 0.0218, 0.02, 0.6343], ["Sn", 0.2514, 0.075, 0.876], ["O", 0.5172, 0.1586, 0.6834], ["O", 0.5057, 0.8242, 0.9065], ["O", 0.89, 0.7764, 0.839], ["Sn", 0.8602, 0.367, 0.7461], ["O", 0.518, 0.6765, 0.6776], ["Sn", 0.6699, 0.5435, 0.6555], ["O", 0.885, 0.2962, 0.7086], ["O", 0.2065, 0.914, 0.8501], ["O", 0.6997, 0.3321, 0.9621], ["O", 0.2214, 0.1383, 0.7366], ["O", 0.2089, 0.4895, 0.9034], ["O", 0.3363, 0.3454, 0.6817], ["Sn", 0.0783, 0.9522, 0.7188], ["O", 0.1644, 0.8657, 0.7422], ["Sn", 0.8288, 0.1963, 0.8863], ["La", 0.8549, 0.0765, 0.7258], ["La", 0.1157, 0.1593, 0.9298], ["O", 0.2935, 0.6485, 0.9588], ["O", 0.6825, 0.3669, 0.8096], ["O", 0.9696, 0.9629, 0.9592], ["O", 0.1113, 0.9614, 0.9082], ["Sn", 0.1309, 0.4747, 0.9419], ["O", 0.6897, 0.7987, 0.741], ["O", 0.77, 0.1615, 0.7598], ["Sn", 0.3568, 0.0123, 0.6611], ["Sn", 0.5271, 0.849, 0.66], ["O", 0.3479, 0.4458, 0.8582], ["O", 0.6298, 0.5413, 0.8475], ["O", 0.2046, 0.8371, 0.6361], ["O", 0.9811, 0.6032, 0.8263], ["Sn", 0.6398, 0.6198, 0.937], ["O", 0.6756, 0.3783, 0.6377], ["O", 0.0925, 0.2789, 0.7505], ["O", 0.6331, 0.7681, 0.9622], ["O", 0.5001, 0.5134, 0.6337], ["Sn", 0.1566, 0.1632, 0.7758], ["Sn", 0.1177, 0.5675, 0.7951], ["La", 0.8062, 0.1581, 0.8075], ["Sn", 0.7996, 0.8147, 0.7771], ["O", 0.9366, 0.3845, 0.9124], ["O", 0.1683, 0.342, 0.9617], ["O", 0.7085, 0.3919, 0.7337], ["O", 0.0164, 0.1573, 0.6815], ["O", 0.2043, 0.3376, 0.6332], ["O", 0.2092, 0.0323, 0.6838], ["O", 0.4676, 0.046, 0.8109], ["Sn", 0.8622, 0.9933, 0.6596], ["O", 0.8816, 0.0632, 0.9018], ["O", 0.6557, 0.6202, 0.7914], ["O", 0.3512, 0.2566, 0.9021], ["O", 0.1892, 0.0118, 0.7951], ["O", 0.6848, 0.8531, 0.6352], ["O", 0.7168, 0.0534, 0.8541], ["Sn", 0.239, 0.4703, 0.7424], ["O", 0.7956, 0.7744, 0.9136], ["O", 0.9972, 0.5156, 0.6357], ["O", 0.3618, 0.8438, 0.681], ["O", 0.1894, 0.52, 0.6783], ["La", 0.3039, 0.836, 0.9284], ["O", 0.6992, 0.9907, 0.6829], ["Sn", 0.5506, 0.6405, 0.7186], ["O", 0.3622, 0.6482, 0.7219], ["La", 0.6968, 0.9792, 0.9382], ["O", 0.1194, 0.1425, 0.8642], ["O", 0.6309, 0.5312, 0.6961], ["O", 0.6583, 0.1532, 0.9061], ["La", 0.767, 0.8597, 0.8641], ["O", 0.8209, 0.6374, 0.9596], ["O", 0.4899, 0.9948, 0.9589], ["La", 0.4509, 0.5754, 0.8136], ["Sn", 0.1846, 0.1792, 0.6605], ["O", 0.1329, 0.8205, 0.9603], ["O", 0.8383, 0.1482, 0.636], ["O", 0.9661, 0.3089, 0.856], ["La", 0.4968, 0.2074, 0.9344], ["O", 0.2111, 0.778, 0.798], ["O", 0.9358, 0.4017, 0.7862], ["O", 0.5094, 0.9987, 0.6357], ["O", 0.6642, 0.4492, 0.9115], ["La", 0.4759, 0.2835, 0.7214], ["Sn", 0.8375, 0.4729, 0.9352], ["Sn", 0.2438, 0.7495, 0.7233], ["O", 0.9935, 0.5031, 0.9635], ["La", 0.0516, 0.5581, 0.8714], ["O", 0.4241, 0.4641, 0.7398], ["Sn", 0.3952, 0.6408, 0.885], ["Sn", 0.5033, 0.4092, 0.8774], ["O", 0.5186, 0.573, 0.9013], ["Sn", 0.1478, 0.3093, 0.8425], ["O", 0.1034, 0.5578, 0.7449], ["O", 0.4433, 0.1756, 0.7673], ["O", 0.3345, 0.3098, 0.8014], ["O", 0.0476, 0.1969, 0.8074], ["O", 0.0949, 0.7157, 0.6944]]}, "structure_after_r2scan": {"lattice_angstrom": [[9.567, 5.524, 0.0], [-9.567, 5.524, 0.0], [0.0, 0.0, 47.039]], "sites_fractional": [["Ga", 0.0031, 0.5053, 0.5974], ["Ga", 0.1748, 0.8389, 0.5975], ["Ga", 0.0079, 0.0056, 0.5956], ["Ga", 0.1708, 0.3373, 0.5951], ["Ga", 0.3398, 0.6738, 0.5952], ["Ga", 0.3369, 0.1699, 0.5959], ["Ga", 0.5014, 0.5051, 0.5942], ["Ga", 0.6748, 0.8383, 0.5959], ["Ga", 0.5072, 0.0063, 0.596], ["Ga", 0.6713, 0.3461, 0.5977], ["Ga", 0.8395, 0.6737, 0.5973], ["Ga", 0.8397, 0.1685, 0.5974], ["N", 0.1714, 0.6713, 0.5831], ["N", 0.3397, 0.0044, 0.5828], ["N", 0.1724, 0.1715, 0.5819], ["N", 0.3361, 0.5062, 0.5819], ["N", 0.5078, 0.8399, 0.5828], ["N", 0.5027, 0.3375, 0.5829], ["N", 0.6712, 0.671, 0.5823], ["N", 0.84, 0.0036, 0.5823], ["N", 0.6735, 0.1769, 0.5844], ["N", 0.838, 0.5069, 0.583], ["N", 0.0078, 0.8379, 0.5835], ["N", 0.0034, 0.338, 0.5834], ["Ga", 0.1667, 0.6671, 0.5416], ["Ga", 0.3338, 0.0001, 0.5414], ["Ga", 0.1674, 0.1671, 0.5409], ["Ga", 0.3334, 0.5008, 0.5407], ["Ga", 0.5013, 0.8343, 0.5412], ["Ga", 0.5006, 0.3334, 0.5413], ["Ga", 0.6679, 0.6677, 0.5411], ["Ga", 0.8342, 0.0006, 0.5412], ["Ga", 0.668, 0.1688, 0.5421], ["Ga", 0.8339, 0.501, 0.5417], ["Ga", 0.001, 0.8335, 0.5417], ["Ga", 0.0001, 0.3341, 0.5417], ["N", 0.0, 0.5, 0.5277], ["N", 0.1667, 0.8333, 0.5277], ["N", 0.0, 0.0, 0.5277], ["N", 0.1667, 0.3333, 0.5277], ["N", 0.3333, 0.6667, 0.5277], ["N", 0.3333, 0.1667, 0.5277], ["N", 0.5, 0.5, 0.5277], ["N", 0.6667, 0.8333, 0.5277], ["N", 0.5, 0.0, 0.5277], ["N", 0.6667, 0.3333, 0.5277], ["N", 0.8333, 0.6667, 0.5277], ["N", 0.8333, 0.1667, 0.5277], ["Ga", 0.0, 0.5, 0.486], ["Ga", 0.1667, 0.8333, 0.486], ["Ga", 0.0, 0.0, 0.486], ["Ga", 0.1667, 0.3333, 0.486], ["Ga", 0.3333, 0.6667, 0.486], ["Ga", 0.3333, 0.1667, 0.486], ["Ga", 0.5, 0.5, 0.486], ["Ga", 0.6667, 0.8333, 0.486], ["Ga", 0.5, 0.0, 0.486], ["Ga", 0.6667, 0.3333, 0.486], ["Ga", 0.8333, 0.6667, 0.486], ["Ga", 0.8333, 0.1667, 0.486], ["N", 0.1667, 0.6667, 0.4724], ["N", 0.3333, 1.0, 0.4724], ["N", 0.1667, 0.1667, 0.4724], ["N", 0.3333, 0.5, 0.4724], ["N", 0.5, 0.8333, 0.4724], ["N", 0.5, 0.3333, 0.4724], ["N", 0.6667, 0.6667, 0.4724], ["N", 0.8333, 1.0, 0.4724], ["N", 0.6667, 0.1667, 0.4724], ["N", 0.8333, 0.5, 0.4724], ["N", 0.0, 0.8333, 0.4724], ["N", 1.0, 0.3333, 0.4724], ["Ga", 0.1667, 0.6667, 0.4308], ["Ga", 0.3333, 1.0, 0.4308], ["Ga", 0.1667, 0.1667, 0.4308], ["Ga", 0.3333, 0.5, 0.4308], ["Ga", 0.5, 0.8333, 0.4308], ["Ga", 0.5, 0.3333, 0.4308], ["Ga", 0.6667, 0.6667, 0.4308], ["Ga", 0.8333, 1.0, 0.4308], ["Ga", 0.6667, 0.1667, 0.4308], ["Ga", 0.8333, 0.5, 0.4308], ["Ga", 0.0, 0.8333, 0.4308], ["Ga", 1.0, 0.3333, 0.4308], ["N", 0.0, 0.5, 0.4172], ["N", 0.1667, 0.8333, 0.4172], ["N", 0.0, 0.0, 0.4172], ["N", 0.1667, 0.3333, 0.4172], ["N", 0.3333, 0.6667, 0.4172], ["N", 0.3333, 0.1667, 0.4172], ["N", 0.5, 0.5, 0.4172], ["N", 0.6667, 0.8333, 0.4172], ["N", 0.5, 0.0, 0.4172], ["N", 0.6667, 0.3333, 0.4172], ["N", 0.8333, 0.6667, 0.4172], ["N", 0.8333, 0.1667, 0.4172], ["Ga", 0.0, 0.5, 0.3756], ["Ga", 0.1667, 0.8333, 0.3756], ["Ga", 0.0, 0.0, 0.3756], ["Ga", 0.1667, 0.3333, 0.3756], ["Ga", 0.3333, 0.6667, 0.3756], ["Ga", 0.3333, 0.1667, 0.3756], ["Ga", 0.5, 0.5, 0.3756], ["Ga", 0.6667, 0.8333, 0.3756], ["Ga", 0.5, 0.0, 0.3756], ["Ga", 0.6667, 0.3333, 0.3756], ["Ga", 0.8333, 0.6667, 0.3756], ["Ga", 0.8333, 0.1667, 0.3756], ["N", 0.1667, 0.6667, 0.362], ["N", 0.3333, 1.0, 0.362], ["N", 0.1667, 0.1667, 0.362], ["N", 0.3333, 0.5, 0.362], ["N", 0.5, 0.8333, 0.362], ["N", 0.5, 0.3333, 0.362], ["N", 0.6667, 0.6667, 0.362], ["N", 0.8333, 1.0, 0.362], ["N", 0.6667, 0.1667, 0.362], ["N", 0.8333, 0.5, 0.362], ["N", 0.0, 0.8333, 0.362], ["N", 1.0, 0.3333, 0.362], ["H", 0.3333, 1.0, 0.3403], ["H", 0.1667, 0.1667, 0.3403], ["H", 0.3333, 0.5, 0.3403], ["H", 0.5, 0.8333, 0.3403], ["H", 0.6667, 0.6667, 0.3403], ["H", 0.6667, 0.1667, 0.3403], ["H", 0.8333, 0.5, 0.3403], ["H", 0.0, 0.8333, 0.3403], ["H", 1.0, 0.3333, 0.3403], ["Ga", 0.9959, 0.4983, 0.0032], ["Ga", 0.1579, 0.8293, 0.9996], ["Ga", 0.9893, 0.9909, 0.9993], ["Ga", 0.1634, 0.3318, 0.0015], ["Ga", 0.3279, 0.6633, 0.999], ["Ga", 0.3206, 0.1587, 0.9986], ["Ga", 0.4957, 0.4897, 0.9989], ["Ga", 0.6581, 0.8186, 0.0006], ["Ga", 0.4941, 0.9977, 0.9989], ["Ga", 0.6672, 0.3295, 0.0008], ["Ga", 0.8279, 0.6597, 0.0009], ["Ga", 0.8362, 0.1655, 0.9989], ["N", 0.164, 0.6661, 0.014], ["N", 0.3266, 0.995, 0.013], ["N", 0.156, 0.1608, 0.0134], ["N", 0.3334, 0.499, 0.0131], ["N", 0.4947, 0.8295, 0.0125], ["N", 0.4944, 0.3228, 0.013], ["N", 0.6613, 0.6558, 0.0142], ["N", 0.8242, 0.9909, 0.0133], ["N", 0.6652, 0.1611, 0.0131], ["N", 0.8294, 0.497, 0.0148], ["N", 0.9923, 0.8275, 0.0139], ["N", 0.9981, 0.3325, 0.0147], ["Ga", 0.1673, 0.6676, 0.0553], ["Ga", 0.3327, 0.9997, 0.0545], ["Ga", 0.1653, 0.1656, 0.0549], ["Ga", 0.3341, 0.5006, 0.0548], ["Ga", 0.4992, 0.8332, 0.0545], ["Ga", 0.499, 0.3317, 0.0546], ["Ga", 0.666, 0.6652, 0.0553], ["Ga", 0.8323, 0.999, 0.0547], ["Ga", 0.6666, 0.1655, 0.0546], ["Ga", 0.8325, 0.4998, 0.0559], ["Ga", 0.9993, 0.8329, 0.0552], ["Ga", 0.9995, 0.3326, 0.0557], ["N", 0.0, 0.5, 0.0688], ["N", 0.1667, 0.8333, 0.0688], ["N", 0.0, 0.0, 0.0688], ["N", 0.1667, 0.3333, 0.0688], ["N", 0.3333, 0.6667, 0.0688], ["N", 0.3333, 0.1667, 0.0688], ["N", 0.5, 0.5, 0.0688], ["N", 0.6667, 0.8333, 0.0688], ["N", 0.5, 0.0, 0.0688], ["N", 0.6667, 0.3333, 0.0688], ["N", 0.8333, 0.6667, 0.0688], ["N", 0.8333, 0.1667, 0.0688], ["Ga", 0.0, 0.5, 0.1104], ["Ga", 0.1667, 0.8333, 0.1104], ["Ga", 0.0, 0.0, 0.1104], ["Ga", 0.1667, 0.3333, 0.1104], ["Ga", 0.3333, 0.6667, 0.1104], ["Ga", 0.3333, 0.1667, 0.1104], ["Ga", 0.5, 0.5, 0.1104], ["Ga", 0.6667, 0.8333, 0.1104], ["Ga", 0.5, 0.0, 0.1104], ["Ga", 0.6667, 0.3333, 0.1104], ["Ga", 0.8333, 0.6667, 0.1104], ["Ga", 0.8333, 0.1667, 0.1104], ["N", 0.1667, 0.6667, 0.124], ["N", 0.3333, 1.0, 0.124], ["N", 0.1667, 0.1667, 0.124], ["N", 0.3333, 0.5, 0.124], ["N", 0.5, 0.8333, 0.124], ["N", 0.5, 0.3333, 0.124], ["N", 0.6667, 0.6667, 0.124], ["N", 0.8333, 1.0, 0.124], ["N", 0.6667, 0.1667, 0.124], ["N", 0.8333, 0.5, 0.124], ["N", 0.0, 0.8333, 0.124], ["N", 1.0, 0.3333, 0.124], ["Ga", 0.1667, 0.6667, 0.1656], ["Ga", 0.3333, 1.0, 0.1656], ["Ga", 0.1667, 0.1667, 0.1656], ["Ga", 0.3333, 0.5, 0.1656], ["Ga", 0.5, 0.8333, 0.1656], ["Ga", 0.5, 0.3333, 0.1656], ["Ga", 0.6667, 0.6667, 0.1656], ["Ga", 0.8333, 1.0, 0.1656], ["Ga", 0.6667, 0.1667, 0.1656], ["Ga", 0.8333, 0.5, 0.1656], ["Ga", 0.0, 0.8333, 0.1656], ["Ga", 1.0, 0.3333, 0.1656], ["N", 0.0, 0.5, 0.1792], ["N", 0.1667, 0.8333, 0.1792], ["N", 0.0, 0.0, 0.1792], ["N", 0.1667, 0.3333, 0.1792], ["N", 0.3333, 0.6667, 0.1792], ["N", 0.3333, 0.1667, 0.1792], ["N", 0.5, 0.5, 0.1792], ["N", 0.6667, 0.8333, 0.1792], ["N", 0.5, 0.0, 0.1792], ["N", 0.6667, 0.3333, 0.1792], ["N", 0.8333, 0.6667, 0.1792], ["N", 0.8333, 0.1667, 0.1792], ["Ga", 0.0, 0.5, 0.2209], ["Ga", 0.1667, 0.8333, 0.2209], ["Ga", 0.0, 0.0, 0.2209], ["Ga", 0.1667, 0.3333, 0.2209], ["Ga", 0.3333, 0.6667, 0.2209], ["Ga", 0.3333, 0.1667, 0.2209], ["Ga", 0.5, 0.5, 0.2209], ["Ga", 0.6667, 0.8333, 0.2209], ["Ga", 0.5, 0.0, 0.2209], ["Ga", 0.6667, 0.3333, 0.2209], ["Ga", 0.8333, 0.6667, 0.2209], ["Ga", 0.8333, 0.1667, 0.2209], ["N", 0.1667, 0.6667, 0.2345], ["N", 0.3333, 1.0, 0.2345], ["N", 0.1667, 0.1667, 0.2345], ["N", 0.3333, 0.5, 0.2345], ["N", 0.5, 0.8333, 0.2345], ["N", 0.5, 0.3333, 0.2345], ["N", 0.6667, 0.6667, 0.2345], ["N", 0.8333, 1.0, 0.2345], ["N", 0.6667, 0.1667, 0.2345], ["N", 0.8333, 0.5, 0.2345], ["N", 0.0, 0.8333, 0.2345], ["N", 1.0, 0.3333, 0.2345], ["H", 0.3333, 1.0, 0.2561], ["H", 0.1667, 0.1667, 0.2561], ["H", 0.3333, 0.5, 0.2561], ["H", 0.5, 0.8333, 0.2561], ["H", 0.6667, 0.6667, 0.2561], ["H", 0.6667, 0.1667, 0.2561], ["H", 0.8333, 0.5, 0.2561], ["H", 0.0, 0.8333, 0.2561], ["H", 1.0, 0.3333, 0.2561], ["O", 0.9862, 0.6551, 0.9143], ["O", 0.8308, 0.6939, 0.6359], ["Sn", 0.7763, 0.585, 0.8175], ["O", 0.5151, 0.756, 0.8505], ["O", 0.9687, 0.9912, 0.7558], ["Sn", 0.0695, 0.8386, 0.8183], ["Sn", 0.1538, 0.6621, 0.6594], ["O", 0.373, 0.0308, 0.8974], ["O", 0.4065, 0.8938, 0.7486], ["O", 0.7608, 0.9341, 0.8034], ["Sn", 0.9749, 0.8157, 0.935], ["O", 0.354, 0.6826, 0.6354], ["O", 0.4363, 0.2367, 0.8526], ["O", 0.2722, 0.7385, 0.8769], ["Sn", 0.331, 0.9745, 0.7753], ["Sn", 0.473, 0.2474, 0.8092], ["La", 0.4674, 0.9653, 0.8594], ["Sn", 0.3392, 0.5073, 0.6592], ["O", 0.8704, 0.1648, 0.9614], ["O", 0.9031, 0.9011, 0.6961], ["O", 0.3255, 0.1512, 0.6351], ["O", 0.509, 0.4678, 0.9606], ["O", 0.9206, 0.7387, 0.7861], ["O", 0.292, 0.1509, 0.9603], ["O", 0.2853, 0.5651, 0.7801], ["O", 0.1809, 0.5181, 0.8306], ["La", 0.7611, 0.2604, 0.6674], ["O", 0.0241, 0.0251, 0.6347], ["Sn", 0.2459, 0.0854, 0.8763], ["O", 0.5228, 0.1701, 0.6834], ["O", 0.5043, 0.8324, 0.9063], ["O", 0.8876, 0.7894, 0.8389], ["Sn", 0.8629, 0.3828, 0.7462], ["O", 0.518, 0.6824, 0.6776], ["Sn", 0.6694, 0.547, 0.6551], ["O", 0.8808, 0.3105, 0.7084], ["O", 0.2015, 0.925, 0.8505], ["O", 0.698, 0.3341, 0.9619], ["O", 0.2237, 0.1496, 0.7367], ["O", 0.2069, 0.5027, 0.9038], ["O", 0.3378, 0.3518, 0.6818], ["Sn", 0.0804, 0.9649, 0.7188], ["O", 0.1653, 0.8758, 0.7416], ["Sn", 0.8271, 0.2043, 0.8857], ["La", 0.8556, 0.0893, 0.7256], ["La", 0.1018, 0.1611, 0.9307], ["O", 0.2942, 0.6576, 0.9596], ["O", 0.6784, 0.3766, 0.8118], ["O", 0.9692, 0.9638, 0.96], ["O", 0.1052, 0.9694, 0.9083], ["Sn", 0.1351, 0.4853, 0.9424], ["O", 0.6907, 0.806, 0.7404], ["O", 0.7728, 0.1764, 0.7592], ["Sn", 0.3613, 0.0213, 0.6614], ["Sn", 0.5299, 0.8563, 0.6601], ["O", 0.3454, 0.4575, 0.8585], ["O", 0.6313, 0.555, 0.8488], ["O", 0.2075, 0.8429, 0.6366], ["O", 0.976, 0.6134, 0.827], ["Sn", 0.6382, 0.626, 0.9369], ["O", 0.6758, 0.3825, 0.6372], ["O", 0.0935, 0.2906, 0.7501], ["O", 0.633, 0.7759, 0.9619], ["O", 0.5005, 0.5187, 0.6336], ["Sn", 0.1564, 0.1743, 0.7755], ["Sn", 0.1179, 0.5771, 0.7945], ["La", 0.8028, 0.1644, 0.8071], ["Sn", 0.7998, 0.8235, 0.7763], ["O", 0.9285, 0.3882, 0.9113], ["O", 0.1701, 0.3502, 0.9619], ["O", 0.7085, 0.4103, 0.738], ["O", 0.0187, 0.1638, 0.6819], ["O", 0.2035, 0.3429, 0.6335], ["O", 0.2134, 0.0409, 0.6842], ["O", 0.464, 0.0554, 0.8117], ["Sn", 0.8645, 0.998, 0.6599], ["O", 0.8753, 0.0691, 0.9022], ["O", 0.6542, 0.631, 0.7918], ["O", 0.3465, 0.2668, 0.9024], ["O", 0.1848, 0.0204, 0.7951], ["O", 0.686, 0.8574, 0.6355], ["O", 0.7172, 0.0621, 0.8537], ["Sn", 0.2397, 0.4809, 0.7411], ["O", 0.7951, 0.7791, 0.9136], ["O", 0.9991, 0.5175, 0.6362], ["O", 0.3688, 0.8564, 0.682], ["O", 0.1939, 0.5265, 0.6795], ["La", 0.3001, 0.8416, 0.9285], ["O", 0.7015, 0.9983, 0.6829], ["Sn", 0.5525, 0.648, 0.7182], ["O", 0.3679, 0.6628, 0.7226], ["La", 0.6891, 0.9873, 0.938], ["O", 0.1168, 0.1555, 0.8645], ["O", 0.6363, 0.5397, 0.6959], ["O", 0.6505, 0.1541, 0.9044], ["La", 0.7632, 0.8644, 0.8653], ["O", 0.8198, 0.6411, 0.9596], ["O", 0.4871, 0.0006, 0.9592], ["La", 0.4487, 0.5873, 0.8132], ["Sn", 0.1866, 0.1853, 0.6605], ["O", 0.1303, 0.8221, 0.9607], ["O", 0.8423, 0.1523, 0.6359], ["O", 0.9672, 0.318, 0.8558], ["La", 0.4914, 0.2173, 0.9345], ["O", 0.2077, 0.7864, 0.7985], ["O", 0.9338, 0.4141, 0.7866], ["O", 0.5119, 0.0048, 0.636], ["O", 0.662, 0.4579, 0.9119], ["La", 0.481, 0.2937, 0.722], ["Sn", 0.835, 0.4772, 0.935], ["Sn", 0.2483, 0.7619, 0.7232], ["O", 0.9901, 0.5025, 0.9634], ["La", 0.0493, 0.5669, 0.8712], ["O", 0.4245, 0.4728, 0.7392], ["Sn", 0.3927, 0.6493, 0.8846], ["Sn", 0.4986, 0.4184, 0.8775], ["O", 0.5132, 0.5802, 0.902], ["Sn", 0.1476, 0.3192, 0.8415], ["O", 0.1036, 0.5684, 0.7451], ["O", 0.4408, 0.1847, 0.768], ["O", 0.3308, 0.3181, 0.8023], ["O", 0.0457, 0.2052, 0.807], ["O", 0.0978, 0.7177, 0.6944]]}, "definitions": "The barrier for holes is the channel's valence edge less the insulator's, and that for electrons is the insulator's conduction edge less the channel's. By our own rule, the glass's valence edge passes over one filled level for every 20 anions, which in oxides usually puts it 0.2 to 0.7 eV under the highest, and with nitrogen can put it further. Its conduction edge passes over up to as many empty levels that are spread over fewer than ten atoms.", "run_times": ["r²SCAN and HSE06 on the channel's crystal (4 atoms): 11 s on 16 vCPUs (Intel Xeon).", "melt, quench and vibrations of the glass with PET-MAD, 6 runs (114 atoms): 973 to 2,774 s each on 4 vCPUs (AMD EPYC, Intel Xeon).", "r²SCAN relaxation of the glass in the DFT code, 6 runs (114 atoms): 178 to 932 s each on 16 vCPUs (AMD EPYC, Intel Xeon).", "levels of the glass in the DFT code, once with HSE06 and twice with dielectric-dependent PBE0, 6 runs (114 atoms): 423 to 770 s each on 16 vCPUs (AMD EPYC, Intel Xeon).", "melt and quench of the insulator on the channel with PET-MAD, 10 runs (291 atoms): 539 to 1,801 s each on 16 vCPUs (AMD EPYC, Intel Xeon).", "r²SCAN relaxation of the stack in the DFT code, 10 runs (381 atoms): 445 to 989 s each on 16 vCPUs (Intel Xeon)."]}